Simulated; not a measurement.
{"formula": "C11H16N2O3", "space_group": "P-1", "property": "effective masses", "method": {"name": "r²SCAN+rVV10 without spin–orbit coupling or phonons, as the bare bands' conductivity masses, averaged over each edge's carriers at 300 K", "program": "The DFT code and BoltzTraP2 26.3.1"}, "notes": ["A carrier's mass is the harmonic mean over directions.", "The distance to the next band is the least at one k-point, among the states within 0.1 eV of the edge.", "A density-of-states mass gives the effective density of states at 300 K, and can lie under the conductivity mass where a band isn't parabolic.", "Values are capped at 50 mₑ. A heavier mass is only rough, and the interpolation's noise can make it far too light.", "Coordinates of k are in the reciprocal axes of the conventional cell.", "The remaining notes are on the crystal's structure and ground state.", "In a crystal of molecules, the gap in r²SCAN+rVV10 was typically 35 to 45% narrower than by G₀W₀ in our tests."], "caution": "Some of these results are doubtful; see the notes after them.", "values": {"electron_mass_mₑ": "over 50", "electron_masses_by_direction_mₑ": {"at 4° from a": 40, "at 10° from the normal to the ac plane": "over 50", "at 2° from the normal to the ab plane": "over 50"}, "electron_density_of_states_mass_mₑ": 21, "effective_density_of_conduction_states_at_300_K_per_cm3": 2.3e+21, "conduction_bottom_at": "zone-boundary point k = (0, 0.5, 0.5)", "distance_to_the_next_conduction_band_eV": 0.0, "hole_mass_mₑ": 3.8, "hole_masses_by_direction_mₑ": {"along [1−10]": 1.3, "at 14° from [110]": "over 50", "at 5° from the normal to the ab plane": "over 50"}, "hole_density_of_states_mass_mₑ": 7.3, "effective_density_of_valence_states_at_300_K_per_cm3": 5e+20, "valence_top_at": "zone-boundary point k = (0.5, 0, 0)", "distance_to_the_next_valence_band_eV": 0.19}, "structure": {"cell": {"a": 6.282, "b": 7.769, "c": 11.756, "alpha": 77.42, "beta": 82.14, "gamma": 75.8}, "sites": [["C", "2i", 0.0228, 0.2984, 0.2707], ["C", "2i", 0.1141, 0.0025, 0.1254], ["C", "2i", 0.1355, 0.9759, 0.2561], ["C", "2i", 0.1595, 0.4035, 0.8294], ["C", "2i", 0.2176, 0.1369, 0.2836], ["C", "2i", 0.2211, 0.4626, 0.1064], ["C", "2i", 0.2336, 0.3523, 0.5186], ["C", "2i", 0.2793, 0.0998, 0.4111], ["C", "2i", 0.2782, 0.7909, 0.3016], ["C", "2i", 0.3443, 0.2574, 0.4393], ["C", "2i", 0.421, 0.1635, 0.203], ["H", "2i", 0.0297, 0.0143, 0.6981], ["H", "2i", 0.0116, 0.1345, 0.0914], ["H", "2i", 0.0361, 0.9012, 0.1086], ["H", "2i", 0.0845, 0.3196, 0.5676], ["H", "2i", 0.1432, 0.3169, 0.9145], ["H", "2i", 0.1393, 0.0654, 0.47], ["H", "2i", 0.1741, 0.3252, 0.7611], ["H", "2i", 0.215, 0.6868, 0.2762], ["H", "2i", 0.2758, -0.0129, 0.0752], ["H", "2i", 0.3045, 0.4598, 0.8202], ["H", "2i", 0.286, 0.4652, 0.5375], ["H", "2i", 0.2768, 0.7606, 0.3967], ["H", "2i", 0.417, 0.982, 0.4197], ["H", "2i", 0.4486, 0.7806, 0.2646], ["H", "2i", 0.4936, 0.2927, 0.3915], ["H", "2i", 0.4609, 0.6593, 0.935], ["O", "2i", 0.1444, 0.7015, 0.6639], ["O", "2i", 0.2266, 0.5976, 0.0301], ["O", "2i", 0.4044, 0.9468, 0.7921], ["N", "2i", 0.0352, 0.447, 0.1817], ["N", "2i", 0.4013, 0.3211, 0.1201]], "relaxed_in": "r²SCAN+rVV10", "starting_structure": "a measured one from the Crystallography Open Database"}, "ground_state": {"method": "r²SCAN+rVV10", "program": "dft", "energy_above_hull_meV_per_atom": 146, "magnetic_order": "none"}, "notes_on_the_results": {"notes": ["Electrons, whose edge lies at the zone-boundary point k = (0, 0.5, 0.5): 39.9 mₑ at 4° from a, 85 at 10° from the normal to the ac plane and 240 at 2° from the normal to the ab plane, with a harmonic mean of 73. Their density-of-states mass, with all bands and valleys, is 20.5 mₑ. At the edge's own wavevector, the next band lies 0.02 eV higher. Among the states within 0.1 eV of the edge, that vertical distance falls to zero.", "Holes, whose edge lies at the zone-boundary point k = (0.5, 0, 0): 1.28 mₑ along [1−10], 77 at 14° from [110] and 530 at 5° from the normal to the ab plane, with a harmonic mean of 3.77. Their density-of-states mass, with all bands and valleys, is 7.33 mₑ. At the edge's own wavevector, the next band lies 0.32 eV lower. Among the states within 0.1 eV of the edge, that vertical distance falls to about 0.19 eV.", "HSE06 puts the conduction bottom at zone-boundary point k = (0, 0.5, 0), so the electrons' masses may differ from these.", "The remaining notes are on the crystal's structure and ground state.", "Its volume ends 6% smaller than in the measured structure from which it began. The calculation leaves out thermal and zero-point expansion."], "on_the_method": {"known_error": "We have no test on crystals of molecules or on bands as narrow as its electrons' and holes', whose masses depend strongly on the functional, and whose real carriers often hop as small polarons."}}, "run_times": {"this_property": ["r²SCAN+rVV10 single point with band energies, 6 runs (64 atoms, 18 k-points): from 8 s (bands at 1 k-point) to 48 s (bands at 320 k-points) on 16 vCPUs (AMD EPYC), summing to 3.2 min.", "BoltzTraP2, band interpolation and Boltzmann transport (64 atoms, 6 bands, 590 irreducible k-points): 8 s on 4 vCPUs (AMD EPYC).", "Together these used 51 vCPU-minutes."]}}